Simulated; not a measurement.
{"series": "Ions by the loss of Br from CFBrIₙ, in the gas", "what_changes": "the number of I ligands, n", "about": "These values are gathered from the members' own records, and the series may have further members that aren't given here. A pair of members is compared in the methods that have both. The methods disagree on it if two put it in opposite orders, each by more than any stated margin, and it's otherwise too close to tell if one is within that margin. Signs are counted likewise. A percentage is null where the mean size is within the margin. Agreement between methods doesn't show that they're right.", "quantities": [{"quantity": "the threshold at 0 K of dissociative attachment, with the electron on what is lost, in eV", "methods_and_checks": ["A threshold is the least energy that an electron has to bring for the parts at rest, with no barrier or resonance calculated, and a negative one means that the step gives out energy. Single points in PySCF, in a triple-zeta basis with diffuse functions (quadruple zeta for CCSD(T)), on ωB97X-D3(BJ) structures, with a shared spin–orbit shift and, unless the value is vertical, zero-point energy. A member may never have been made. Each ion has the lowest form that any start reached. Other isomers weren't searched for, and may lie lower. Thresholds of attachment aren't checked against measurements."], "members": [{"member": "e⁻ + CFBr → CF + Br⁻", "ωB97M-V": -0.58, "PBE0-D3(BJ)": -0.5, "r²SCAN-D4": -0.48, "B2GP-PLYP-D3(BJ)": -0.66, "CCSD(T)": -0.61}, {"member": "e⁻ + CFBrI → CFI + Br⁻", "ωB97M-V": -1.26, "PBE0-D3(BJ)": -0.97, "r²SCAN-D4": -1.04, "B2GP-PLYP-D3(BJ)": -1.12, "CCSD(T)": -1.3}, {"member": "e⁻ + CFBrI2 → CFI2 + Br⁻", "ωB97M-V": -0.8, "PBE0-D3(BJ)": -0.89, "r²SCAN-D4": -1.02, "B2GP-PLYP-D3(BJ)": -0.81, "CCSD(T)": -0.83}], "agreement": {"margin": 0.05, "all methods": {"on_each_member's_sign": {"agree": 3, "disagree": 0}, "on_each_pair's_order": {"agree": 2, "disagree": 0, "too_close_to_tell": 1}}, "PBE0-D3(BJ) against ωB97M-V": {"on_each_member's_sign": {"agree": 3, "disagree": 0}, "on_each_pair's_order": {"agree": 3, "disagree": 0}, "mean_difference": 0.0933, "mean_absolute_difference_as_percent_of_the_mean_size": 17.4, "mean_absolute_difference_in_changes_between_members_as_percent_of_their_mean_size": 55.9}, "r²SCAN-D4 against ωB97M-V": {"on_each_member's_sign": {"agree": 3, "disagree": 0}, "on_each_pair's_order": {"agree": 2, "disagree": 0, "too_close_to_tell": 1}, "mean_difference": 0.0333, "mean_absolute_difference_as_percent_of_the_mean_size": 20.5, "mean_absolute_difference_in_changes_between_members_as_percent_of_their_mean_size": 64.7}, "B2GP-PLYP-D3(BJ) against ωB97M-V": {"on_each_member's_sign": {"agree": 3, "disagree": 0}, "on_each_pair's_order": {"agree": 3, "disagree": 0}, "mean_difference": 0.0167, "mean_absolute_difference_as_percent_of_the_mean_size": 8.7, "mean_absolute_difference_in_changes_between_members_as_percent_of_their_mean_size": 32.4}, "CCSD(T) against ωB97M-V": {"on_each_member's_sign": {"agree": 3, "disagree": 0}, "on_each_pair's_order": {"agree": 3, "disagree": 0}, "mean_difference": -0.0333, "mean_absolute_difference_as_percent_of_the_mean_size": 3.8, "mean_absolute_difference_in_changes_between_members_as_percent_of_their_mean_size": 1.5}}}, {"quantity": "the threshold at 0 K of dissociative ionisation, in eV", "methods_and_checks": ["A threshold is the least energy that an electron has to bring for the parts at rest, with no barrier or resonance calculated, and a negative one means that the step gives out energy. Single points in PySCF, in a triple-zeta basis with diffuse functions (quadruple zeta for CCSD(T)), on ωB97X-D3(BJ) structures, with a shared spin–orbit shift and, unless the value is vertical, zero-point energy. A member may never have been made. Each ion has the lowest form that any start reached. Other isomers weren't searched for, and may lie lower. The check that follows covers only the members that are marked as within it. On 16 measured thresholds of dissociative ionisation (of halomethanes, three hydrides and three carbonyls), ωB97M-V is off by a mean of 0.25 eV (2.1%), which passes the limit of 3% that was set beforehand, as do its trends."], "members": [{"member": "e⁻ + CFBr → CF⁺ + Br + 2 e⁻", "note": "It's within the check.", "ωB97M-V": 11.75, "PBE0-D3(BJ)": 12.15, "r²SCAN-D4": 12.29, "B2GP-PLYP-D3(BJ)": 11.81, "CCSD(T)": 11.72}, {"member": "e⁻ + CFBrI → CFI⁺ + Br + 2 e⁻", "ωB97M-V": 11.29, "PBE0-D3(BJ)": 11.45, "r²SCAN-D4": 11.4, "B2GP-PLYP-D3(BJ)": 11.29, "CCSD(T)": 11.28}, {"member": "e⁻ + CFBrI2 → CFI2⁺ + Br + 2 e⁻", "note": "It's within the check.", "ωB97M-V": 10.08, "PBE0-D3(BJ)": 10.08, "r²SCAN-D4": 9.99, "B2GP-PLYP-D3(BJ)": 10.03, "CCSD(T)": 10.08}], "agreement": {"margin": 0.05, "all methods": {"on_each_member's_sign": {"agree": 3, "disagree": 0}, "on_each_pair's_order": {"agree": 3, "disagree": 0}}, "PBE0-D3(BJ) against ωB97M-V": {"on_each_member's_sign": {"agree": 3, "disagree": 0}, "on_each_pair's_order": {"agree": 3, "disagree": 0}, "mean_difference": 0.187, "mean_absolute_difference_as_percent_of_the_mean_size": 1.7, "mean_absolute_difference_in_changes_between_members_as_percent_of_their_mean_size": 24.0}, "r²SCAN-D4 against ωB97M-V": {"on_each_member's_sign": {"agree": 3, "disagree": 0}, "on_each_pair's_order": {"agree": 3, "disagree": 0}, "mean_difference": 0.187, "mean_absolute_difference_as_percent_of_the_mean_size": 2.2, "mean_absolute_difference_in_changes_between_members_as_percent_of_their_mean_size": 37.7}, "B2GP-PLYP-D3(BJ) against ωB97M-V": {"on_each_member's_sign": {"agree": 3, "disagree": 0}, "on_each_pair's_order": {"agree": 3, "disagree": 0}, "mean_difference": 0.00333, "mean_absolute_difference_as_percent_of_the_mean_size": 0.3, "mean_absolute_difference_in_changes_between_members_as_percent_of_their_mean_size": 6.6}, "CCSD(T) against ωB97M-V": {"on_each_member's_sign": {"agree": 3, "disagree": 0}, "on_each_pair's_order": {"agree": 3, "disagree": 0}, "mean_difference": -0.0133, "mean_absolute_difference_as_percent_of_the_mean_size": 0.1, "mean_absolute_difference_in_changes_between_members_as_percent_of_their_mean_size": 1.8}}}, {"quantity": "the threshold at 0 K of dissociative attachment, with the electron on what remains, in eV", "methods_and_checks": ["A threshold is the least energy that an electron has to bring for the parts at rest, with no barrier or resonance calculated, and a negative one means that the step gives out energy. Single points in PySCF, in a triple-zeta basis with diffuse functions (quadruple zeta for CCSD(T)), on ωB97X-D3(BJ) structures, with a shared spin–orbit shift and, unless the value is vertical, zero-point energy. A member may never have been made. Each ion has the lowest form that any start reached. Other isomers weren't searched for, and may lie lower. Thresholds of attachment aren't checked against measurements."], "members": [{"member": "e⁻ + CFBr → CF⁻ + Br", "ωB97M-V": 2.2, "PBE0-D3(BJ)": 2.18, "r²SCAN-D4": 2.14, "B2GP-PLYP-D3(BJ)": 2.13, "CCSD(T)": 2.23}, {"member": "e⁻ + CFBrI → CFI⁻ + Br", "ωB97M-V": 0.38, "PBE0-D3(BJ)": 0.6, "r²SCAN-D4": 0.53, "B2GP-PLYP-D3(BJ)": 0.48, "CCSD(T)": 0.42}, {"member": "e⁻ + CFBrI2 → CFI2⁻ + Br", "ωB97M-V": -0.04, "PBE0-D3(BJ)": 0.02, "r²SCAN-D4": -0.17, "B2GP-PLYP-D3(BJ)": 0.02, "CCSD(T)": -0.08}], "agreement": {"margin": 0.05, "all methods": {"on_each_member's_sign": {"agree": 2, "disagree": 0, "too_close_to_tell": 1}, "on_each_pair's_order": {"agree": 3, "disagree": 0}}, "PBE0-D3(BJ) against ωB97M-V": {"on_each_member's_sign": {"agree": 2, "disagree": 0, "too_close_to_tell": 1}, "on_each_pair's_order": {"agree": 3, "disagree": 0}, "mean_difference": 0.0867, "mean_absolute_difference_as_percent_of_the_mean_size": 11.5, "mean_absolute_difference_in_changes_between_members_as_percent_of_their_mean_size": 10.7}, "r²SCAN-D4 against ωB97M-V": {"on_each_member's_sign": {"agree": 2, "disagree": 0, "too_close_to_tell": 1}, "on_each_pair's_order": {"agree": 3, "disagree": 0}, "mean_difference": -0.0133, "mean_absolute_difference_as_percent_of_the_mean_size": 13.0, "mean_absolute_difference_in_changes_between_members_as_percent_of_their_mean_size": 12.5}, "B2GP-PLYP-D3(BJ) against ωB97M-V": {"on_each_member's_sign": {"agree": 2, "disagree": 0, "too_close_to_tell": 1}, "on_each_pair's_order": {"agree": 3, "disagree": 0}, "mean_difference": 0.03, "mean_absolute_difference_as_percent_of_the_mean_size": 8.8, "mean_absolute_difference_in_changes_between_members_as_percent_of_their_mean_size": 7.6}, "CCSD(T) against ωB97M-V": {"on_each_member's_sign": {"agree": 2, "disagree": 0, "too_close_to_tell": 1}, "on_each_pair's_order": {"agree": 3, "disagree": 0}, "mean_difference": 0.01, "mean_absolute_difference_as_percent_of_the_mean_size": 4.2, "mean_absolute_difference_in_changes_between_members_as_percent_of_their_mean_size": 3.6}}}]}